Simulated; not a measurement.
{"series": "Co in place of Au at the dislocations of Au", "what_changes": "the dislocation", "about": "These values are gathered from the members' own records, and the series may have further members that aren't given here. A pair of members is compared in the methods that have both. The methods disagree on it if two put it in opposite orders, each by more than any stated margin, and it's otherwise too close to tell if one is within that margin. Signs are counted likewise. A percentage is null where the mean size is within the margin. Agreement between methods doesn't show that they're right.", "quantities": [{"quantity": "the binding energy at the best place found, in eV (positive for attraction)", "methods_and_checks": ["Plane-wave PAW DFT, on periodic arrays of dislocations 1 to 4 nm apart. PBEsol relaxed the structures, or RPBE those of Fe, Co and Ni, and the other methods are single points. This kind of calculation narrowly missed its check against measurements. r²SCAN gave 9 of 13 bindings within a factor of 1.5 (median error 18%), while H in Al, N in Fe, O in Ta and Ag in Al were 36 to 70% too weak. Differences between like cases had 13 of 16 signs right, but a median error of 53%, where 50% was allowed. That covers only the hosts Al, Fe, Ni, Cu, Ag, Ta and W."], "members": [{"member": "1/2⟨110⟩ 60° dislocation", "PBEsol": 0.1, "r²SCAN": 0.09, "RPBE": 0.07}, {"member": "1/2⟨110⟩ edge dislocation", "PBEsol": 0.09, "r²SCAN": 0.05, "RPBE": 0.04}], "agreement": {"margin": 0.03, "all methods": {"on_each_member's_sign": {"agree": 2, "disagree": 0}, "on_each_pair's_order": {"agree": 0, "disagree": 0, "too_close_to_tell": 1}}, "r²SCAN against PBEsol": {"on_each_member's_sign": {"agree": 2, "disagree": 0}, "on_each_pair's_order": {"agree": 0, "disagree": 0, "too_close_to_tell": 1}, "mean_difference": -0.025, "mean_absolute_difference_as_percent_of_the_mean_size": 26.3, "mean_absolute_difference_in_changes_between_members_as_percent_of_their_mean_size": null}, "RPBE against PBEsol": {"on_each_member's_sign": {"agree": 2, "disagree": 0}, "on_each_pair's_order": {"agree": 0, "disagree": 0, "too_close_to_tell": 1}, "mean_difference": -0.04, "mean_absolute_difference_as_percent_of_the_mean_size": 42.1, "mean_absolute_difference_in_changes_between_members_as_percent_of_their_mean_size": null}}}]}